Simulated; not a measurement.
{"material": "amorphous SiO₂/largely crystalline HfO₂ with an oxide layer of 75% Ge and 25% Po", "family": "dipole layers between amorphous silica and largely crystalline hafnia", "design": {"dopant": "Po", "codopant": "Ge", "share": 75}, "added_cations_1e14_per_cm2": {"Ge": 5.44, "Po": 1.81}, "method": "Learned potentials made this structure. NEP89 quenched the two films, and PET-MAD relaxed them, and then, with every mass set to 25 u, melted the middle of the stack at 5000 K, held it at 3200 K for 4.5 ps, cooled it to 1400 K in 9 ps and then to 100 K, and relaxed it. r²SCAN at 500 eV (PAW, Γ point, dipole correction) then relaxed it for up to 12 steps, towards 0.12 eV/Å. Atoms tagged 0 stayed where the potentials put them, and those tagged 2 moved as one body. The undoped stacks' and crystalline oxides' values were calculated beforehand in the DFT code, with the same PAW files. A threshold shift is the vacuum step of a blank, which is the same stack with a layer of HfO₂, less this stack's.", "check_against_measurements": "This method missed its check: for six elements, differences between mean shifts were 0.32 V off, where 0.25 was allowed and predicting no change gives 0.44. That supports a large change's direction, and not its size. The other quantities are unchecked. No measured shift was compared for Ge. No measured shift was compared for Po.", "limits": "There is no silicon channel, gate metal or fixed charge, and the layer was put at the interface by hand. The potentials have no explicit long-range electrostatics. PET-MAD's energies favour large dipoles more than r²SCAN's do, so it probably exaggerates differences between layers. The slab's free faces can set its gap. The melt's height is fixed by an assumed volume for each oxide, which the added thickness mostly repeats.", "note": "This is one small glass. Its step scatters from glass to glass by 0.6 to 1.2 V, depending on the layer, so only the mean of many is a prediction. A state's shares are as the DFT code divides it among the atoms, and another division would give other shares.", "zero_of_the_shifts": "The blank only adds HfO₂ to HfO₂, which should shift nothing, yet its vacuum step lies 0.26 ± 0.05 V from that of the stack with no layer, for an unknown cause. So the zero of these shifts is unsure by about that much, and those from the blank were mostly more negative than the measured ones.", "threshold_shift_of_all_cells_V": {"mean": -0.609, "standard_error": 0.074, "cells": 126, "mean_from_the_stack_with_no_layer": -0.348}, "r2SCAN": {"vacuum_step_hafnia_less_silica_eV": -0.247, "slab_gap_eV": 2.649, "highest_filled_state_shares": {"Si": 0.0, "O": 0.96, "Hf": 0.04, "Ge": 0.0, "Po": 0.0}, "lowest_empty_state_shares": {"Si": 0.0, "O": 0.48, "Hf": 0.06, "Ge": 0.01, "Po": 0.45}, "threshold_shift_V": -1.126, "largest_force_left_eV_per_angstrom": 0.079, "dopants": {"Ge": {"effective_coordination_number": 4.01, "oxygen_bond_angstrom": 1.769, "share_of_its_oxygens_on_Si": 0.19, "share_of_its_oxygens_on_Hf": 0.62}, "Po": {"effective_coordination_number": 3.45, "oxygen_bond_angstrom": 2.065, "share_of_its_oxygens_on_Si": 0.14, "share_of_its_oxygens_on_Hf": 0.57}}, "Si_O_Si_bridges": 44, "oxygens_on_one_Si": 8, "O_O_bonds": 0}, "structure_from_the_learned_potentials": {"cell_angstrom": [10.5, 10.5, 29.0], "elements": "Si Si Si O Si O Si O O O O Si Si Si Si O O Si O Si Si O O Si O Si O O Si O O Si O Si O Si Si O Si Si Si O O O O O O O O Si O O O O Si O O O O O O O O O O O O O O O O O O Hf Hf O O O O O O O O O Hf O O O O O O O O Hf O O O Hf O Hf O O Hf O Hf Hf Hf O O O Hf O O Hf Hf O O Hf O O Hf Hf O O O Hf Hf O O Hf Hf O Hf O O O O Hf Hf O O Hf O O O Ge O Ge O Ge Po Ge O O O O O O O O Ge Po O O O O Ge O", "tags": "101111000111011101011101101001101000010001110000010101001001000001010111211112112111222122212111221211221122222222112222112121111211212112121221111111111111111111111111", "positions_angstrom": [[2.891, 7.141, 10.986], [4.583, 10.281, 6.031], [5.67, 6.142, 10.908], [0.749, 0.23, 10.764], [6.886, 7.087, 13.544], [8.307, 3.803, 9.984], [7.96, 3.932, 8.417], [3.571, 0.845, 5.273], [2.392, 4.998, 7.535], [6.507, 3.511, 13.263], [5.994, 6.946, 9.569], [7.871, 4.311, 13.656], [2.43, 1.911, 5.79], [5.601, 2.131, 13.01], [4.574, 3.224, 10.314], [3.108, 0.659, 9.83], [4.439, 0.126, 7.634], [1.804, 4.364, 11.395], [9.932, 1.533, 7.29], [9.31, 4.708, 10.866], [9.714, 10.241, 10.683], [4.375, 6.808, 11.656], [4.771, 2.489, 8.812], [2.279, 10.266, 10.904], [5.425, 4.598, 10.531], [3.667, 1.329, 8.436], [3.229, 6.479, 9.527], [2.744, 3.464, 5.362], [8.448, 7.494, 6.588], [9.08, 6.773, 18.225], [2.989, 3.658, 10.51], [3.612, 7.319, 6.318], [1.913, 5.989, 11.607], [7.721, 10.218, 5.85], [0.664, 5.128, 5.669], [2.115, 6.365, 8.367], [6.062, 6.389, 8.057], [8.974, 10.419, 12.087], [2.249, 4.91, 5.91], [8.604, 1.15, 8.143], [9.87, 1.815, 5.686], [0.336, 4.139, 10.749], [9.778, 8.683, 10.238], [9.068, 6.212, 10.261], [9.361, 3.34, 5.348], [0.924, 1.578, 5.221], [7.606, 2.42, 7.958], [9.434, 7.773, 7.866], [8.337, 8.736, 5.548], [9.837, 7.333, 9.367], [4.711, 6.505, 7.196], [5.156, 2.211, 11.428], [7.852, 10.403, 7.462], [7.556, 8.543, 13.501], [9.651, 4.77, 6.092], [9.295, 4.494, 7.664], [0.742, 6.583, 9.137], [6.132, 10.405, 5.504], [3.072, 6.178, 5.262], [8.856, 4.552, 12.398], [4.128, 8.732, 5.732], [7.008, 7.414, 7.282], [8.808, 6.131, 5.758], [6.715, 4.896, 8.046], [2.352, 7.602, 7.328], [7.611, 5.822, 14.303], [8.712, 0.802, 5.106], [2.445, 8.662, 10.632], [2.51, 1.845, 7.417], [8.964, 0.718, 9.64], [6.764, 6.451, 12.044], [1.963, 3.843, 12.904], [8.695, 1.633, 23.82], [0.365, 7.866, 18.736], [8.625, 0.087, 19.696], [6.744, 9.645, 16.168], [6.141, 2.184, 15.665], [8.665, 3.384, 21.866], [3.642, 4.002, 15.61], [9.737, 5.142, 20.233], [1.01, 8.619, 23.894], [2.757, 7.797, 13.062], [9.037, 8.002, 15.981], [1.303, 8.707, 17.068], [4.819, 5.121, 22.35], [8.698, 8.625, 23.83], [8.662, 10.372, 21.874], [2.84, 6.807, 15.721], [5.939, 3.374, 22.054], [3.449, 1.625, 23.832], [8.668, 6.883, 21.864], [0.45, 0.93, 17.064], [0.695, 6.877, 22.065], [2.526, 4.603, 17.277], [3.579, 5.975, 18.041], [9.699, 8.667, 20.239], [3.45, 8.616, 23.82], [7.409, 6.874, 23.446], [9.954, 1.587, 20.121], [10.075, 5.129, 22.351], [0.92, 5.981, 17.62], [4.63, 3.523, 17.941], [7.403, 3.379, 23.446], [3.416, 6.854, 21.872], [3.89, 6.966, 19.674], [2.35, 2.704, 14.443], [10.075, 8.624, 22.363], [3.409, 10.378, 21.875], [3.41, 3.365, 21.866], [3.448, 5.112, 23.826], [10.076, 1.626, 22.358], [1.008, 1.627, 23.888], [1.006, 5.127, 23.884], [7.406, 10.376, 23.454], [4.606, 10.344, 19.222], [3.008, 1.693, 16.323], [0.687, 3.376, 22.068], [2.16, 10.372, 23.464], [6.26, 8.622, 23.878], [0.688, 10.374, 22.08], [9.792, 2.24, 15.854], [7.611, 8.443, 17.528], [6.254, 5.125, 23.876], [8.354, 1.366, 17.186], [8.696, 5.133, 23.817], [8.022, 6.363, 19.926], [5.658, 3.349, 19.685], [3.326, 9.515, 15.224], [4.836, 1.591, 20.232], [2.158, 6.868, 23.457], [10.186, 9.577, 15.94], [4.122, 8.593, 17.87], [4.818, 1.626, 22.356], [2.697, 0.268, 18.782], [6.256, 1.632, 23.879], [1.848, 3.092, 18.407], [4.791, 8.66, 20.293], [4.826, 8.62, 22.354], [9.016, 3.32, 19.606], [5.934, 10.375, 22.07], [9.369, 9.492, 18.006], [2.159, 3.372, 23.455], [5.941, 6.871, 22.055], [7.32, 4.57, 19.534], [4.189, 2.094, 13.808], [1.944, 1.457, 17.812], [7.421, 2.056, 19.668], [7.927, 10.271, 13.453], [6.644, 7.21, 18.769], [4.628, 2.485, 16.52], [9.83, 5.46, 16.472], [6.793, 0.812, 16.669], [5.433, 7.246, 14.323], [8.868, 0.331, 14.848], [0.718, 1.65, 14.558], [6.91, 9.897, 18.91], [0.694, 9.15, 14.293], [5.261, 0.979, 17.595], [9.424, 3.735, 17.557], [0.882, 3.972, 15.808], [3.01, 8.412, 16.581], [3.716, 6.206, 13.982], [2.692, 10.486, 12.49], [4.792, 5.13, 20.269], [8.698, 3.548, 14.807], [1.991, 7.561, 19.666], [2.323, 9.358, 13.788], [6.523, 0.785, 13.215]]}, "structure_after_r2SCAN": {"cell_angstrom": [10.5, 10.5, 29.0], "elements": "Si Si Si O Si O Si O O O O Si Si Si Si O O Si O Si Si O O Si O Si O O Si O O Si O Si O Si Si O Si Si Si O O O O O O O O Si O O O O Si O O O O O O O O O O O O O O O O O O Hf Hf O O O O O O O O O Hf O O O O O O O O Hf O O O Hf O Hf O O Hf O Hf Hf Hf O O O Hf O O Hf Hf O O Hf O O Hf Hf O O O Hf Hf O O Hf Hf O Hf O O O O Hf Hf O O Hf O O O Ge O Ge O Ge Po Ge O O O O O O O O Ge Po O O O O Ge O", "tags": "101111000111011101011101101001101000010001110000010101001001000001010111211112112111222122212111221211221122222222112222112121111211212112121221111111111111111111111111", "positions_angstrom": [[2.918, 7.151, 10.975], [4.583, 10.281, 6.031], [5.686, 6.153, 10.912], [0.767, 0.221, 10.797], [6.926, 7.108, 13.537], [8.333, 3.81, 9.98], [7.96, 3.932, 8.417], [3.571, 0.845, 5.273], [2.392, 4.998, 7.535], [6.555, 3.539, 13.28], [6.004, 6.951, 9.565], [7.92, 4.338, 13.676], [2.43, 1.911, 5.79], [5.639, 2.163, 13.027], [4.595, 3.23, 10.326], [3.112, 0.669, 9.83], [4.439, 0.126, 7.634], [1.828, 4.401, 11.436], [9.932, 1.533, 7.29], [9.338, 4.711, 10.868], [9.729, 10.252, 10.688], [4.388, 6.812, 11.653], [4.771, 2.489, 8.812], [2.303, 10.277, 10.921], [5.446, 4.61, 10.527], [3.667, 1.329, 8.436], [3.234, 6.48, 9.517], [2.744, 3.464, 5.362], [8.448, 7.494, 6.588], [9.193, 6.77, 18.26], [3.019, 3.675, 10.567], [3.612, 7.319, 6.318], [1.923, 6.033, 11.614], [7.721, 10.218, 5.85], [0.664, 5.128, 5.669], [2.115, 6.365, 8.367], [6.062, 6.389, 8.057], [8.966, 10.441, 12.073], [2.249, 4.91, 5.91], [8.604, 1.15, 8.143], [9.87, 1.815, 5.686], [0.369, 4.157, 10.766], [9.791, 8.697, 10.232], [9.089, 6.216, 10.268], [9.361, 3.34, 5.348], [0.924, 1.578, 5.221], [7.606, 2.42, 7.958], [9.434, 7.773, 7.866], [8.337, 8.736, 5.548], [9.844, 7.344, 9.371], [4.711, 6.505, 7.196], [5.209, 2.228, 11.432], [7.852, 10.403, 7.462], [7.594, 8.564, 13.492], [9.651, 4.77, 6.092], [9.295, 4.494, 7.664], [0.746, 6.592, 9.132], [6.132, 10.405, 5.504], [3.072, 6.178, 5.262], [8.891, 4.558, 12.4], [4.128, 8.732, 5.732], [7.008, 7.414, 7.282], [8.808, 6.131, 5.758], [6.715, 4.896, 8.046], [2.352, 7.602, 7.328], [7.669, 5.858, 14.297], [8.712, 0.802, 5.106], [2.487, 8.674, 10.645], [2.51, 1.845, 7.417], [8.992, 0.727, 9.632], [6.787, 6.467, 12.039], [1.989, 3.931, 12.961], [8.813, 1.594, 23.876], [0.484, 7.88, 18.782], [8.696, 0.075, 19.782], [6.816, 9.655, 16.196], [6.144, 2.18, 15.645], [8.783, 3.345, 21.921], [3.727, 4.073, 15.654], [9.863, 5.129, 20.274], [1.129, 8.58, 23.949], [2.809, 7.839, 13.132], [9.111, 8.043, 16.021], [1.383, 8.758, 17.102], [4.938, 5.083, 22.405], [8.817, 8.587, 23.885], [8.78, 10.334, 21.929], [2.959, 6.89, 15.775], [6.058, 3.336, 22.109], [3.568, 1.587, 23.887], [8.786, 6.845, 21.92], [0.507, 0.992, 17.114], [0.813, 6.839, 22.12], [2.619, 4.62, 17.347], [3.674, 5.981, 18.101], [9.776, 8.594, 20.287], [3.569, 8.578, 23.876], [7.527, 6.836, 23.502], [10.063, 1.547, 20.166], [10.193, 5.091, 22.407], [1.023, 6.013, 17.662], [4.735, 3.537, 18.003], [7.522, 3.34, 23.502], [3.534, 6.816, 21.927], [4.003, 6.945, 19.746], [2.4, 2.776, 14.501], [10.193, 8.586, 22.418], [3.528, 10.34, 21.931], [3.529, 3.327, 21.922], [3.567, 5.074, 23.882], [10.194, 1.588, 22.414], [1.126, 1.589, 23.944], [1.124, 5.088, 23.939], [7.525, 10.338, 23.51], [4.701, 10.338, 19.279], [3.046, 1.78, 16.393], [0.806, 3.338, 22.123], [2.278, 10.334, 23.519], [6.378, 8.584, 23.933], [0.807, 10.336, 22.136], [9.856, 2.291, 15.88], [7.686, 8.465, 17.587], [6.372, 5.087, 23.931], [8.396, 1.416, 17.122], [8.814, 5.095, 23.872], [8.155, 6.352, 19.981], [5.777, 3.338, 19.746], [3.392, 9.61, 15.25], [4.968, 1.573, 20.283], [2.277, 6.83, 23.512], [10.24, 9.62, 15.989], [4.228, 8.644, 17.886], [4.937, 1.588, 22.411], [2.791, 0.312, 18.826], [6.375, 1.593, 23.934], [1.9, 3.131, 18.496], [4.894, 8.642, 20.338], [4.945, 8.582, 22.409], [9.139, 3.3, 19.683], [6.052, 10.337, 22.125], [9.444, 9.525, 18.068], [2.277, 3.334, 23.51], [6.059, 6.832, 22.111], [7.447, 4.554, 19.597], [4.212, 2.165, 13.794], [1.995, 1.5, 17.894], [7.555, 2.021, 19.714], [7.958, 10.294, 13.47], [6.764, 7.204, 18.83], [4.689, 2.511, 16.581], [9.919, 5.47, 16.577], [6.834, 0.832, 16.653], [5.477, 7.251, 14.308], [8.931, 0.347, 14.831], [0.788, 1.697, 14.59], [6.984, 9.906, 18.958], [0.758, 9.235, 14.335], [5.34, 1.005, 17.634], [9.506, 3.758, 17.614], [0.972, 4.013, 15.865], [3.095, 8.505, 16.612], [3.743, 6.277, 14.038], [2.746, 10.513, 12.488], [4.918, 5.107, 20.32], [8.762, 3.598, 14.833], [2.112, 7.593, 19.695], [2.382, 9.42, 13.821], [6.546, 0.803, 13.226]]}, "run_times": ["melt and quench of 2 cells with the learned potential PET-MAD, 64 runs (168 atoms): 3,401 to 5,595 s each on 4 vCPUs (AMD EPYC, Intel Xeon).", "r²SCAN relaxation, 128 runs (168 atoms): 415 to 2,333 s each on 16 vCPUs (AMD EPYC, Intel Xeon).", "HSE06 single point, 4 runs (168 atoms): 967 to 1,011 s each on 16 vCPUs (AMD EPYC)."]}